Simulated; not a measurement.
{"formula": "Zr2Ru3Sb2", "space_group": "R3m", "property": "Seebeck coefficient against doping and temperature", "of": {"carriers": "holes"}, "method": {"name": "Boltzmann equation at a constant relaxation time, on r²SCAN's bands with spin–orbit coupling", "program": "The DFT code and BoltzTraP2 26.3.1", "known_error": "In our tests on 18 doped crystals with gaps under 1 eV in r²SCAN, it missed 76 measured coefficients by 24 μV/K in the median, and nine in ten by under 100."}, "notes": ["BoltzTraP2 interpolated the bands from 178 k-points that symmetry leaves distinct, and misses further points near the edges by about 3 meV.", "In an intermetallic compound of a transition metal, HSE06 can make the gap far too wide.", "Each mass is that of one parabolic band with as many holes and the same conductivity or Seebeck coefficient. Those are of the holes alone, and count the undoped crystal's own among them.", "The values without an axis are for grains of all orientations side by side.", "While one sign of carrier conducts, the coefficient depends on how the relaxation time changes with energy, and not on its length. The second set of values has scattering in proportion to the density of states, which in doped crystals missed measurements by more, nearly always falling short, and sometimes had the wrong sign.", "Doping only moves the Fermi level in the static crystal's bands, which is crude at 10²¹ per cm³. Phonon drag and polarons are left out, and whether the crystal can be so doped or so heated isn't calculated."], "caution": "Some of these results are doubtful; see the notes after them.", "values": {"net_doping_per_cm3": [1e+18, 1e+19, 1e+20, 1e+21], "seebeck_coefficient_microvolt_per_K": {"300 K": [452, 261, 113, 36], "600 K": [548, 373, 194, 68], "900 K": [374, 389, 250, 100]}, "seebeck_coefficient_with_scattering_by_density_of_states_microvolt_per_K": {"300 K": [373, 188, 60, 14], "600 K": [477, 289, 121, 25], "900 K": [383, 331, 170, 38]}, "seebeck_coefficient_by_axis_microvolt_per_K": {"a": {"300 K": [451, 260, 114, 37], "600 K": [551, 374, 196, 70], "900 K": [392, 396, 252, 101]}, "c": {"300 K": [455, 263, 110, 32], "600 K": [538, 369, 190, 63], "900 K": [324, 369, 243, 96]}}, "conductivity_over_relaxation_time_1e18_per_ohm_m_s": {"300 K": [0.06, 0.59, 5.6, 46], "600 K": [0.061, 0.55, 5.4, 45], "900 K": [0.38, 0.68, 5.0, 41]}, "conductivity_over_relaxation_time_by_axis_1e18_per_ohm_m_s": {"a": {"300 K": [0.066, 0.65, 6.1, 52], "600 K": [0.066, 0.61, 5.9, 51], "900 K": [0.41, 0.75, 5.6, 47]}, "c": {"300 K": [0.048, 0.48, 4.5, 34], "600 K": [0.049, 0.45, 4.3, 33], "900 K": [0.31, 0.54, 3.9, 30]}}, "undoped_seebeck_coefficient_microvolt_per_K": {"600 K": 503, "900 K": 365}, "undoped_seebeck_coefficient_with_scattering_by_density_of_states_microvolt_per_K": {"600 K": 584, "900 K": 389}, "undoped_seebeck_coefficient_by_axis_microvolt_per_K": {"a": {"600 K": 530, "900 K": 386}, "c": {"600 K": 433, "900 K": 310}}, "undoped_conductivity_over_relaxation_time_1e18_per_ohm_m_s": {"600 K": 0.019, "900 K": 0.35}, "undoped_conductivity_over_relaxation_time_by_axis_1e18_per_ohm_m_s": {"a": {"600 K": 0.02, "900 K": 0.38}, "c": {"600 K": 0.016, "900 K": 0.29}}, "undoped_carriers_of_each_sign_per_cm3": {"600 K": 3e+17, "900 K": 6.3e+18}, "fermi_level_below_the_valence_band_top_eV": {"300 K": [-0.06, 0.0, 0.1, 0.34], "600 K": [-0.19, -0.07, 0.07, 0.33], "900 K": [-0.21, -0.16, 0.02, 0.31]}, "conductivity_mass_in_electron_masses": {"300 K": [0.47, 0.48, 0.51, 0.61], "600 K": [0.51, 0.51, 0.53, 0.63], "900 K": [0.55, 0.55, 0.56, 0.68]}, "seebeck_mass_in_electron_masses": {"300 K": [0.72, 0.74, 0.9, 1.2], "600 K": [0.9, 0.91, 0.98, 1.2], "900 K": [1.0, 1.0, 1.1, 1.2]}, "highest_power_factor_over_relaxation_time_1e10_W_per_m_K2_s": {"300 K": 7.6, "600 K": 25, "900 K": 44}, "doping_at_that_power_factor_per_cm3": {"300 K": 2e+20, "600 K": 4e+20, "900 K": 5e+20}, "seebeck_coefficient_at_that_power_factor_microvolt_per_K": {"300 K": 81, "600 K": 113, "900 K": 136}, "with_a_coefficient_of_at_least_100_microvolt_per_K": {"highest_power_factor_over_relaxation_time_1e10_W_per_m_K2_s": {"300 K": 7.4}, "doping_at_that_power_factor_per_cm3": {"300 K": 1e+20}, "seebeck_coefficient_at_that_power_factor_microvolt_per_K": {"300 K": 101}}, "gap_of_these_bands_eV": 0.73}, "structure": {"cell": {"a": 4.504, "c": 21.958}, "sites": [["Zr", "3a", 0, 0, 0], ["Zr", "3a", 0, 0, 0.4922], ["Ru", "3a", 0, 0, 0.1245], ["Ru", "3a", 0, 0, 0.6185], ["Ru", "3a", 0, 0, 0.8729], ["Sb", "3a", 0, 0, 0.2511], ["Sb", "3a", 0, 0, 0.7433]], "relaxed_in": "r²SCAN", "starting_structure": "a calculated one from the Open Quantum Materials Database"}, "ground_state": {"method": "r²SCAN", "program": "dft", "energy_above_hull_meV_per_atom": 0, "magnetic_order": "none"}, "notes_on_the_results": {"notes": ["The undoped crystal's own electrons and holes change the coefficient by 10 μV/K or more up to 10¹⁸ per cm³ at 600 K and up to 10¹⁹ at 900 K, and the second set's often at heavier doping and lower temperature too. Those values hang on the gap, and on giving electrons and holes the same relaxation time. HSE06 gives these bands a gap of 1.15 eV.", "The bands have a gap of 0.73 eV, against a gap of 0.78 eV without spin–orbit coupling.", "Within 0.3 eV of their top, the valence bands have maxima at Γ (one valley, shared by 2 bands) and at Γ (one valley, 0.11 eV lower).", "The undoped values hang on the gap, and the coefficient above all on the assumption that electrons and holes have the same relaxation time. At 300 K the gap is too wide for the sums to give them.", "The highest power factor is sought among the dopings of 10¹⁷ to 10²¹ per cm³ that give the coefficient the carriers' own sign, and leave the Fermi level within 0.5 eV of the gap. At 300 K its coefficient is under 100 μV/K in size, so the carriers' own conduction of heat would leave a poor thermoelectric.", "The remaining notes are on the crystal's structure and ground state.", "Without spin–orbit coupling, a narrow gap in r²SCAN of a compound of Sb, Te, Hg or Tl can be too wide as well as too narrow."]}, "run_times": {"this_property": ["r²SCAN+SOC single point with band energies, 3 runs (7 atoms, 196 k-points): from 13 s (bands at 34 k-points) to 28 s (bands at 144 k-points) on 16 vCPUs (AMD EPYC), summing to 57 s.", "BoltzTraP2, band interpolation and Boltzmann transport (7 atoms, 20 bands, 178 irreducible k-points): 9 s on 4 vCPUs (AMD EPYC).", "BoltzTraP2, band interpolation and search for valleys (7 atoms, 20 bands, 178 irreducible k-points): 5 s on 4 vCPUs (AMD EPYC).", "Together these used 16 vCPU-minutes."]}}